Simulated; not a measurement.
{"formula": "C17H11Cl6NO4", "space_group": "P-1", "property": "Bader charges", "method": {"name": "r²SCAN+rVV10, with Bader's analysis of the density", "program": "our DFT code", "known_error": "In our tests on over 100 crystals, our DFT code's and VASP's mean charges of an element differed by 0.01 e in the median, and by about 0.3 e at most, in perchlorates, where our DFT code's match a calculation with all the electrons."}, "notes": ["Sites are numbered by element in the order of the structure's list, and are given only where an element's atoms differ by 0.05 e or more.", "A Bader charge is not an oxidation state: in a salt it's usually smaller, and in an alloy it also counts how the atoms share the space.", "Our own script averages the atoms' charges, and gives any maximum of the density on a bond between two like atoms of a non-metal or metalloid to those atoms.", "The remaining notes are on the crystal's structure and ground state.", "In a crystal of molecules, the gap in r²SCAN+rVV10 was typically 35 to 45% narrower than by G₀W₀ in our tests."], "values": {"mean_charges_e": {"C": 0.37, "H": 0.08, "O": -1.18, "N": -1.3, "Cl": -0.21}, "charges_of_unlike_sites_e": {"C1": 0.42, "C2": 0.17, "C3": 1.23, "C4": 0.43, "C5": 0.01, "C6": 0.14, "C7": 0.06, "C8": 0.07, "C9": 0.17, "C10": 1.49, "C11": 0.13, "C12": 0.01, "C13": 0.06, "C14": 0.05, "C15": 1.49, "C16": 0.36, "C17": 0.05, "H1": 0.08, "H2": 0.05, "H3": 0.12, "H4": 0.04, "H5": 0.07, "H6": 0.03, "H7": 0.06, "H8": 0.12, "H9": 0.11, "H10": 0.11, "H11": 0.11, "O1": -1.14, "O2": -1.15, "O3": -1.2, "O4": -1.21, "Cl1": -0.21, "Cl2": -0.22, "Cl3": -0.17, "Cl4": -0.23, "Cl5": -0.23, "Cl6": -0.17}, "mean_basin_volumes_Å3": {"C": 8.0, "H": 6.4, "O": 15.8, "N": 11.2, "Cl": 29.7}}, "structure": {"cell": {"a": 8.922, "b": 11.204, "c": 11.139, "alpha": 119.8, "beta": 93.32, "gamma": 90.36}, "sites": [["C", "2i", 0.028, 0.1294, 0.3382], ["C", "2i", 0.0968, 0.4424, 0.6886], ["C", "2i", 0.1016, 0.2839, 0.5779], ["C", "2i", 0.1117, 0.8165, 0.3789], ["C", "2i", 0.1917, 0.5033, 0.6163], ["C", "2i", 0.1945, 0.4491, 0.8072], ["C", "2i", 0.2557, 0.0648, 0.0372], ["C", "2i", 0.2564, 0.1862, 0.0322], ["C", "2i", 0.2794, 0.2904, 0.5959], ["C", "2i", 0.2731, 0.6377, 0.7175], ["C", "2i", 0.3035, 0.3599, 0.7518], ["C", "2i", 0.3148, 0.3992, 0.5524], ["C", "2i", 0.3617, 0.0538, 0.1272], ["C", "2i", 0.3584, 0.295, 0.1142], ["C", "2i", 0.4614, 0.4799, 0.6184], ["C", "2i", 0.4628, 0.2789, 0.2021], ["C", "2i", 0.4664, 0.1591, 0.2103], ["H", "2i", 0.0175, 0.8602, 0.7484], ["H", "2i", 0.0486, 0.935, 0.6431], ["H", "2i", 0.1217, 0.5159, 0.5403], ["H", "2i", 0.1376, 0.0836, 0.3168], ["H", "2i", 0.1424, 0.9237, 0.415], ["H", "2i", 0.138, 0.7523, 0.271], ["H", "2i", 0.1732, 0.7815, 0.4424], ["H", "2i", 0.1777, 0.9798, 0.9714], ["H", "2i", 0.3122, 0.3507, 0.4398], ["H", "2i", 0.3586, 0.3882, 0.1077], ["H", "2i", 0.4516, 0.8515, 0.7207], ["O", "2i", 0.0399, 0.2677, 0.4539], ["O", "2i", 0.048, 0.1895, 0.6109], ["O", "2i", 0.2193, 0.747, 0.7895], ["O", "2i", 0.413, 0.5608, 0.4078], ["N", "2i", 0.4276, 0.6142, 0.716], ["Cl", "2i", 0.081, 0.4876, 0.2727], ["Cl", "2i", 0.1294, 0.1996, 0.9167], ["Cl", "2i", 0.1803, 0.5654, 0.9766], ["Cl", "2i", 0.3637, 0.904, 0.1357], ["Cl", "2i", 0.3722, 0.1349, 0.5063], ["Cl", "2i", 0.4594, 0.3437, 0.8358]], "relaxed_in": "r²SCAN+rVV10", "starting_structure": "a measured one from the Crystallography Open Database"}, "ground_state": {"method": "r²SCAN+rVV10", "program": "our DFT code", "energy_above_hull_meV_per_atom": 298, "magnetic_order": "none"}, "notes_on_the_results": {"notes": ["The basins leave out 5% of the cell, where the density is under 0.001 electrons per bohr³.", "The remaining notes are on the crystal's structure and ground state.", "Its volume ends 5% smaller than in the measured structure from which it began. The calculation leaves out thermal and zero-point expansion."]}, "run_times": {"this_property": ["Our DFT code, r²SCAN+rVV10 single point with Bader charges (78 atoms, 60 k-points): 1.8 min on 16 vCPUs (Intel Xeon)."]}}